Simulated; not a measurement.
{"formula": "Bi5V2O12", "space_group": "C2", "property": "orbital make-up of the electronic states", "method": {"name": "r²SCAN+U (U = 1 eV on V), with Löwdin's projections of the states", "program": "our DFT code", "known_error": "In our tests on eleven compounds of Cr to Ni, VASP's U, which acts on other orbitals than our DFT code's, gave the d states 1 to 9 points more of the valence edge, in one made the lowest empty state another band's, and moved the d states' centre up by up to 0.4 eV and the anion's p down by up to 0.6 in the five where those were compared, while another choice of orbitals often changes a share by 10 to 60% of itself."}, "notes": ["Our DFT code projects the states on free atoms' orbitals, made orthogonal by Löwdin's method, and our own script averages over energy, so counts and shares are approximate.", "A shell's centre is the mean energy of the middle 80% of its filled states, over all its element's atoms, and its marks are the means around their 10% and 90% points. Its count includes its share of the bonds, so a formally empty shell has one too.", "What a shell has below the lowest energy that is counted, as in the 2s bands of N, O and F, is left out, so its count can be short.", "Energies are from the valence-band top, and states are counted down to −12 eV, or −17 for Bi 6s. A shell may have gaps between its marks, so its centre is a mean and needn't be a level. Weight in a distant band can pull a mark far out, and the centre too.", "The U lowers the filled states of the shell that it acts on and raises the empty ones, so these figures depend on its size.", "The shares of the highest filled and the lowest empty state are means over any states that are degenerate with them. Those within 0.3 eV can differ, since a flatter band nearby can outweigh that state.", "The rest of the states lies in shells that aren't named, such as most elements' outer s, or in no orbital, as between the atoms. Most metals' empty p shells aren't projected on, so their neighbours' counts and shares take in part of that weight.", "These states are calculated without spin–orbit coupling, which would split Bi 6p.", "The remaining notes are on the crystal's structure and ground state.", "r²SCAN+U can choose the wrong magnetic order, or give one to a crystal that really has none.", "A U can give moments to a compound with one d electron that really has none, as it does the metal SrVO₃, and VO₂, whose ions really pair.", "With a U, an order of the d orbitals can distort a crystal far more than it really does."], "caution": "The crystal's structure or ground state is in some doubt; see the notes after the results.", "values": {"filled_shells": {"Bi 6s": {"electrons_per_atom": 1.8, "centre_eV": -8.54, "lower_mark_eV": -10.5, "upper_mark_eV": -0.8}, "Bi 6p": {"electrons_per_atom": 1.2, "centre_eV": -4.31, "lower_mark_eV": -5.7, "upper_mark_eV": -2.4}, "V 3d": {"electrons_per_atom": 2.9, "centre_eV": -3.82, "lower_mark_eV": -5.7, "upper_mark_eV": -0.4}, "O 2p": {"electrons_per_atom": 4.9, "centre_eV": -3.28, "lower_mark_eV": -5.8, "upper_mark_eV": -1.2}}, "shares_within_0.3_eV_of_the_valence_band_top_percent": {"V 3d": 62, "O 2p": 32, "Bi 6s": 3, "Bi 6p": 2, "the rest": 2}, "shares_within_0.3_eV_of_the_conduction_band_bottom_percent": {"V 3d": 71, "O 2p": 19, "Bi 6p": 6, "the rest": 3}, "shares_of_the_highest_filled_state_percent": {"V 3d": 56, "O 2p": 36, "Bi 6s": 4, "Bi 6p": 2, "the rest": 2}, "shares_of_the_lowest_empty_state_percent": {"V 3d": 77, "O 2p": 18, "Bi 6p": 3, "the rest": 2}}, "structure": {"cell": {"a": 12.527, "b": 6.048, "c": 7.433, "beta": 107.02}, "sites": [["Bi", "2a", 0, 0, 0], ["Bi", "4c", 0.1853, 0.4959, 0.8571], ["Bi", "4c", 0.1881, 0.4968, 0.33], ["V", "2b", 0, 0.2025, 0.5], ["V", "2b", 0, 0.7362, 0.5], ["O", "4c", 0.0006, 0.0115, 0.6774], ["O", "4c", 0.0015, 0.4975, 0.3229], ["O", "4c", 0.1473, 0.259, 0.0756], ["O", "4c", 0.1497, 0.2609, 0.574], ["O", "4c", 0.1513, 0.7445, 0.0753], ["O", "4c", 0.1517, 0.7477, 0.5772]], "relaxed_in": "r²SCAN+U (U = 1 eV on V)", "starting_structure": "a calculated one from the Alexandria database"}, "ground_state": {"method": "r²SCAN+U", "program": "our DFT code", "energy_above_hull_meV_per_atom": 79, "magnetic_order": "antiferromagnetic"}, "notes_on_the_results": {"notes": ["The remaining notes are on the crystal's structure and ground state.", "The crystal's relaxation began in space group C2/m with 19 atoms in the primitive cell, and didn't keep that symmetry.", "The electrons with a U may settle in several states, and this is the lowest that a search found in this cell."]}, "run_times": {"this_property": ["Our DFT code, r²SCAN+U single point with density of states (38 atoms, 5×5×5 k-mesh, 11×11×11 k-mesh for the density of states, spin-polarised): 24 min on 16 vCPUs (AMD EPYC)."]}}